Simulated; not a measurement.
{"formula": "La2Sn2O7", "space_group": "Fd-3m", "property": "surface energy and band edges", "of": {"face": "(3 3 1)", "terminations": ["O, with O at 0.11 Å and La3SnO4 at 0.42 Å beneath it as cut", "2 O, with O at 0.45 Å beneath it as cut"]}, "method": {"name": "r²SCAN on a slab", "program": "dft", "known_error": "We haven't tested such a face's values against measurement."}, "notes": ["The surface stress is rough: in our test on one face of a metal, it went from 0.8 to 1.9 N/m with the mesh and the thickness.", "The cut parts a slightly buckled plane of atoms, and a face that ends in the whole plane can have very different values.", "The cut breaks 9.6 La–O (2.32 to 2.63 Å) and 7.2 Sn–O (2.08 Å) bonds per nm², for the two new faces together.", "The slab's two sides differ, so its energy and stress are their means, and any pair of numbers is in the order of the terminations.", "The slab is bare and stoichiometric. A learned potential (PET-OMat) chose its cut and starting positions, from which r²SCAN relaxed it, with its middle held. A reconstruction may have been missed.", "The values leave out spin–orbit coupling.", "The remaining notes are on the crystal's structure and ground state.", "The gap in r²SCAN is typically 20 to 30% too narrow, by our tests."], "caution": "Some of these results are doubtful; see the notes after them.", "structure": {"origin_choice": 2, "cell": {"a": 10.728}, "sites": [["La", "16c", 0, 0, 0], ["Sn", "16d", 0.5, 0.5, 0.5], ["O", "8a", 0.125, 0.125, 0.125], ["O", "48f", 0.4201, 0.125, 0.125]], "relaxed_in": "r²SCAN", "starting_structure": "a calculated one from the Materials Project", "slab": {"atoms": 176, "thickness_A": 19.7, "surface_cell": {"a": 7.59, "b": 16.96, "gamma": 77.1}}}, "values": {"mean_surface_energy_J_per_m2": 1.42, "ionisation_energy_eV": null, "electron_affinity_eV": null, "mean_tensile_surface_stress_averaged_over_directions_N_per_m": 1.2, "outer_atoms_move_out_from_slab_middle_A": [{"O": -0.11}, {"O": -0.15}]}, "ground_state": {"method": "r²SCAN", "program": "dft", "energy_above_hull_meV_per_atom": 0, "magnetic_order": "none"}, "notes_on_the_results": {"notes": ["Once relaxed, the slab seems to have an electric field inside, which tilts its levels from one face to the other. So its levels are unreliable, and aren't given as values.", "The slab has next to no gap, because its faces have states of their own or charge passes between them. Moments or a larger reconstruction could open a gap and lower the energy.", "Another cut of this face, which the learned potential puts about as low or lower, wasn't calculated to the end or failed a check."]}, "run_times": {"this_property": ["The learned potential PET-OMat, first guess at the structure, which DFT may not use (22 atoms): 9 s on 4 vCPUs (AMD EPYC).", "The learned potential PET-OMat, screening and relaxations of candidate slabs, 5 runs: from 49 s (at most 128 atoms, 1 face) to 5.7 min (at most 128 atoms, 7 faces) on 16 vCPUs, summing to 13 min.", "r²SCAN single point, 16 runs: from 46 s (22 atoms, 704 k-points) to 39 min (176 atoms, 9 k-points, cell with vacuum) on 16 vCPUs, summing to 2.7 h.", "r²SCAN single point, 4 runs (22 atoms): from 14 s (36 k-points) to 26 s (90 k-points) on 4 vCPUs, summing to 78 s.", "r²SCAN single point, 6 runs (cell with vacuum): from 17 min (110 atoms, 32 k-points) to 2.8 h (176 atoms, 32 k-points) on 32 vCPUs (AMD EPYC), summing to 8.3 h.", "r²SCAN relaxation in a fixed cell, 5 runs (cell with vacuum): from 5.0 min (66 atoms, 6 k-points, 6 steps) to 82 min (110 atoms, 20 k-points, 9 steps) on 16 vCPUs (AMD EPYC), summing to 3.0 h.", "r²SCAN relaxation in a fixed cell (176 atoms, 15 k-points, cell with vacuum, 7 steps): 2.3 h on 32 vCPUs (AMD EPYC).", "r²SCAN single point with band energies (176 atoms, 32 k-points, bands at 15 k-points, cell with vacuum): 2.3 h on 32 vCPUs (AMD EPYC).", "r²SCAN single point with band energies, 2 runs (22 atoms, bands at 1 k-point): 5 s (3×3×3 k-mesh) and 6 s (16 k-points) on 4 vCPUs.", "HSE06 single point, 2 runs: 34 s (22 atoms, 16 k-points) and 2.3 h (66 atoms, 6 k-points, cell with vacuum) on 16 vCPUs (AMD EPYC).", "HSE06 single point, out of memory (110 atoms, 9 k-points, cell with vacuum): 70 s on 16 vCPUs (AMD EPYC).", "Together these used 547 vCPU-hours.", "These runs were for 6 cuts of its faces together."]}}